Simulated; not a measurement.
{"formula": "Hf2Mn3Ga", "space_group": "R-3m", "property": "relaxed structure and formation energy", "method": {"name": "r²SCAN", "program": "dft", "known_error": "On magnetic metals in our tests, it missed measured formation enthalpies by 0.08 eV per atom and volumes by 2% on average. Its competing phases and elements may have used any of our builds. Put on one zero, their energies agreed within 0.13 meV per atom in nine of ten, but about one magnetic run in fifty ended in another state."}, "notes": ["A learned potential took the relaxation's first steps, and DFT finished it. No distortion of lower symmetry was looked for, except any that an order of spins or orbitals brings, so the crystal may be unstable against one.", "The values with spin–orbit coupling rest on a further run, with no atom moved and the spins started along c. All the others leave it out.", "The hull is built from a list of measured and predicted phases of these elements, in the same method. Most of those were relaxed by a learned potential and then loosely by DFT, which in a few left the potential's cell as it was.", "In our tests the cohesive energies of 22 transition metals missed by 0.4 eV per atom on average, and a compound carries its elements' errors in proportion.", "The states at the Fermi level are averaged over about 0.1 eV.", "The formation energy is relative to hcp Hf, antiferromagnetic δ-Mn (lower in r²SCAN than its usual form) and α-Ga.", "Our list of phases has no other structure of this formula, so none was compared.", "r²SCAN can give a metal moments that are too large, or that the real one lacks, and can choose the wrong order.", "r²SCAN's large moments on Mn made several metals' volumes over 5% too large in our tests."], "caution": "Some of these results are doubtful; see the notes after them.", "structure": {"cell": {"a": 5.166, "c": 12.635}, "sites": [["Hf", "6c", 0, 0, 0.3791], ["Mn", "9d", 0.5, 0, 0.5], ["Ga", "3a", 0, 0, 0]], "relaxed_in": "r²SCAN", "before_relaxation": {"source": "a calculated one from the Alexandria database", "space_group": "R-3m", "cell": {"a": 4.916, "c": 12.537}, "sites": [["Hf", "6c", 0, 0, 0.3803], ["Mn", "9d", 0.5, 0, 0.5], ["Ga", "3a", 0, 0, 0]]}}, "values": {"formation_energy_eV_per_atom": -0.285, "energy_above_hull_meV_per_atom": 14, "cohesive_energy_eV_per_atom": 4.49, "band_gap_eV": 0.0, "states_at_fermi_level_per_eV_per_atom": 0.74, "unenhanced_sommerfeld_coefficient_mJ_per_K2_per_mol_of_atoms": 1.75, "density_g_per_cm3": 10.09, "volume_Å3_per_atom": 16.22, "magnetic_order": "antiferromagnetic", "kind_of_order_is_decided_in_this_method": true, "net_moment_μB_per_formula_unit": 0.0, "formation_energy_with_spin_orbit_eV_per_atom": -0.288, "band_gap_with_spin_orbit_eV": 0.0, "states_at_fermi_level_with_spin_orbit_per_eV_per_atom": 0.74, "dimensions_of_bonding": 3, "is_polar": false, "nearest_neighbours_Å": {"Mn–Ga": 2.58, "Hf–Mn": 3.0}, "neighbours": {"Hf": "9 Mn (6 at 3.00 and 3 at 3.07 Å), 3 Ga at 3.04 Å and 4 Hf (1 at 3.06 and 3 at 3.20 Å)", "Mn": "2 Ga at 2.58 Å, 4 Mn at 2.58 Å and 6 Hf (4 at 3.00 and 2 at 3.07 Å) [icosahedron]", "Ga": "6 Mn at 2.58 Å and 6 Hf at 3.04 Å [icosahedron]"}, "lowest_mixture_of_other_formulas": [{"formula": "HfMn2", "space_group": "P6_3/mmc", "share_of_atoms": 0.6, "formation_energy_eV_per_atom": -0.192, "structure_is_from": "the Materials Project"}, {"formula": "HfGa", "space_group": "I4_1/amd", "share_of_atoms": 0.267, "formation_energy_eV_per_atom": -0.604, "structure_is_by_analogy": true}, {"formula": "Mn3Ga", "space_group": "I4/mmm", "share_of_atoms": 0.133, "formation_energy_eV_per_atom": -0.172, "structure_is_from": "the Materials Project"}], "energy_above_that_mixture_meV_per_atom": 14}, "notes_on_the_results": {"notes": ["The HfGa in the mixture lies 29 meV per atom below a measured form, which is in space group Pbcm (COD 1522450).", "A non-collinear magnetic order, of which none was calculated, is likely to be lower.", "In its magnetic order, a distortion strains the crystal by up to 2.0% and shifts atoms by up to 0.02 Å, which is averaged out in the structure that is given."]}, "run_times": {"relaxation_and_ground_state": ["The learned potential PET-OMat, first guess at the structure, which DFT may not use (6 atoms): 11 s on 4 vCPUs (AMD EPYC).", "r²SCAN single point, 2 runs (6 atoms, spin-polarised): 18 s (5×5×5 k-mesh) and 28 s (7×7×7 k-mesh, light settings) on 4 vCPUs (AMD EPYC).", "r²SCAN relaxation, 6 runs (spin-polarised): from 12 s (6 atoms, 7×7×7 k-mesh, 5 steps) to 36 s (12 atoms, 192 k-points, 7 steps) on 16 vCPUs (AMD EPYC), summing to 2.2 min.", "r²SCAN single point, 6 runs (spin-polarised): from 12 s (6 atoms, 7×7×7 k-mesh, light settings) to 30 s (6 atoms, 1,024 k-points) on 4 vCPUs (AMD EPYC), summing to 1.7 min.", "r²SCAN single point, 8 runs (12 atoms, spin-polarised): from 13 s (200 k-points, light settings) to 66 s (512 k-points) on 16 vCPUs (AMD EPYC), summing to 3.5 min.", "r²SCAN single point with band energies (12 atoms, 512 k-points, bands at 356 k-points, spin-polarised): 71 s on 16 vCPUs (AMD EPYC).", "r²SCAN single point with density of states (12 atoms, 108 k-points, 864-point k-mesh for the density of states, spin-polarised): 32 s on 16 vCPUs (AMD EPYC).", "r²SCAN+SOC single point with density of states (12 atoms, 108 k-points, 864-point k-mesh for the density of states): 2.1 min on 16 vCPUs (AMD EPYC).", "Together these used 2.7 vCPU-hours."]}}